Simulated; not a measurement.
{"formula": "Y6GaP2S3", "space_group": "C2/m", "property": "electric field gradients and quadrupole couplings", "method": {"name": "r²SCAN", "program": "dft", "known_error": "In our tests on 74 crystals, 83 quadrupole couplings of various elements lay typically 10% from the measured ones, and within 25% four times in five, though small ones can be far off."}, "notes": ["The gradients are for atoms at rest. Vzz is the tensor's principal value of largest size. A coupling is the size of eQVzz/h, for the isotope's tabulated quadrupole moment Q (Stone, IAEA, INDC(NDS)-0833, 2021). A site's number counts its element's sites in the structure's order."], "values": {"sites": {"Y1": {"Vzz_1e21_V_per_m2": -3.1, "asymmetry": 0.15}, "Y2": {"Vzz_1e21_V_per_m2": 0.71, "asymmetry": 0.28}, "Y3": {"Vzz_1e21_V_per_m2": 2.97, "asymmetry": 0.0}, "Ga": {"Vzz_1e21_V_per_m2": 7.48, "asymmetry": 0.28, "Vzz_axis": "along b", "isotope": "69Ga", "quadrupole_coupling_size_MHz": 30.9, "highest_NQR_line_MHz": 15.7}, "P": {"Vzz_1e21_V_per_m2": 0.81, "asymmetry": 0.14}, "S1": {"Vzz_1e21_V_per_m2": -1.88, "asymmetry": 0.21, "isotope": "33S", "quadrupole_coupling_size_MHz": 3.16, "highest_NQR_line_MHz": 1.59}, "S2": {"Vzz_1e21_V_per_m2": -1.05, "asymmetry": 0.7, "isotope": "33S", "quadrupole_coupling_size_MHz": 1.77, "highest_NQR_line_MHz": 0.955}}}, "structure": {"cell": {"a": 17.483, "b": 3.949, "c": 8.077, "beta": 103.41}, "sites": [["Y", "4i", 0.166, 0, 0.0884], ["Y", "4i", 0.1695, 0, 0.5779], ["Y", "4i", 0.499, 0, 0.7459], ["Ga", "2a", 0, 0, 0], ["P", "4i", 0.3326, 0, 0.6646], ["S", "2c", 0, 0, 0.5], ["S", "4i", 0.3312, 0, 0.1688]], "relaxed_in": "r²SCAN", "starting_structure": "a calculated one from the Alexandria database"}, "ground_state": {"method": "r²SCAN", "program": "dft", "energy_above_hull_meV_per_atom": 34, "magnetic_order": "none"}, "notes_on_the_results": {"notes": ["By Löwdin's projections, Ga's p orbital along the axis of Vzz holds 0.78 electrons, and the two across it 0.95 each on average. These counts move charge from anions to cations, so they compare only between sites with like neighbours, and to about 0.03 electron. In our tests an imbalance of under 0.2 electron followed the gradient poorly.", "At Y1, Y2, Y3, P, S1 and S2, a coarser mesh of k-points may change the gradient by up to a quarter, or by 0.04 × 10²¹ V/m² where it is small."]}, "run_times": {"this_property": ["r²SCAN single point with electric field gradients, 2 runs (12 atoms): 16 s (405 k-points) and 34 s (756 k-points) on 16 vCPUs (Intel Xeon).", "r²SCAN single point (12 atoms, 405 k-points): 29 s on 16 vCPUs (Intel Xeon).", "Together these used 21 vCPU-minutes."]}}